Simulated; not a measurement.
{"formula": "NiMoO4", "space_group": "P2_1/c", "property": "band gap and magnetic moments under pressure", "method": {"name": "r²SCAN+U (U = 2.4 eV on Ni and 2.7 eV on Mo), from cells of slightly less and more volume with the shape and atoms relaxed, at 0 K", "program": "dft", "known_error": "In our tests of r²SCAN on nine mostly stiff crystals without moments, the gap's dE/d ln V was on average 1.0 eV from the measured one and its dE/dP 7 meV per GPa, though a soft crystal's error per GPa can be many times that, and those tests say nothing of a magnet's slopes."}, "notes": ["The remaining notes are on the crystal's structure and ground state.", "In our tests on oxides of divalent Mn or Ni, the gap in r²SCAN with a U was mostly too narrow, by up to 1.8 eV.", "r²SCAN+U can choose the wrong magnetic order, or give one to a crystal that really has none."], "caution": "Some of these results are doubtful; see the notes after them.", "values": {"gap_slope_with_pressure_meV_per_GPa": -16.5, "gap_slope_with_log_volume_eV": 1.45, "least_direct_gap_slope_with_log_volume_eV": null, "log_moment_slope_with_log_volume": 0.07, "hydrostatic_bulk_modulus_GPa": 88.2}, "structure": {"cell": {"a": 5.32, "b": 8.564, "c": 7.988, "beta": 123.09}, "sites": [["Ni", "4e", 0.173, 0.0509, 0.4003], ["Mo", "4e", 0.3414, 0.6803, 0.5982], ["O", "4e", 0.1069, 0.6498, 0.0326], ["O", "4e", 0.176, 0.5551, 0.391], ["O", "4e", 0.3162, 0.2479, 0.8504], ["O", "4e", 0.413, 0.5785, 0.8188]], "relaxed_in": "r²SCAN+U (U = 2.4 eV on Ni and 2.7 eV on Mo)", "starting_structure": "a calculated one from the Alexandria database"}, "ground_state": {"method": "r²SCAN+U", "program": "dft", "energy_above_hull_meV_per_atom": 30, "band_gap_eV": 3.5, "magnetic_order": "antiferromagnetic"}, "notes_on_the_results": {"notes": ["With 2% less and more volume (steps of 0.02 in ln V), and the shape and atoms relaxed, in the same magnetic order, the pressure changes by +1.86 and −1.67 GPa, which is a bulk modulus of 88.2 GPa. Each 1% of volume changes a by 0.49%, b by 0.29% and c by 0.29%, and the angles too.", "The r²SCAN+U gap changes by −32 meV when squeezed and by +26 meV when stretched, so dE/d ln V is 1.45 eV and dE/dP is −16.5 meV per GPa.", "The least direct gap changes by −39 meV when squeezed and by +29 meV when stretched. Those make no single slope. The squeezed side alone gives a dE/d ln V of 1.94 eV and the stretched side 1.43, and neither counts as a result.", "The integral of the spin density's size, which is 0.33 μB per atom, changes by −0.14% when squeezed and by +0.13% when stretched, so d ln m/d ln V is 0.07.", "The remaining notes are on the crystal's structure and ground state.", "The crystal lies 30 meV per atom above another structure of this formula, one from the Materials Project in space group P2/c."]}, "run_times": {"this_property": ["r²SCAN+U relaxation in a fixed cell, 9 runs (48 atoms, 80 k-points, spin-polarised): from 97 s (4 steps) to 4.7 min (5 steps) on 16 vCPUs, summing to 24 min.", "r²SCAN+U single point with band energies, 3 runs (48 atoms, 80 k-points, bands at 88 k-points, spin-polarised): 83 s to 2.8 min each on 16 vCPUs, summing to 5.7 min.", "Together these used 7.9 vCPU-hours."]}}